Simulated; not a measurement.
{"formula": "AlZr4N3", "space_group": "P6_3/mmc", "property": "plasma frequency and Fermi velocity", "method": {"name": "r²SCAN", "program": "The DFT code and BoltzTraP2 26.3.1", "known_error": "In our tests on 28 metals, its plasma frequencies missed the measured ones by 13% in the median and were mostly too high, most of all in the magnets Fe and FeSn, at 1.7 and 2.6 times the measured."}, "notes": ["BoltzTraP2 interpolated the bands from 9128 irreducible k-points. The sums over the Fermi surface are at 300 K, without spin–orbit coupling. The plasma frequency is Drude's, unscreened. All electrons are taken to have one mean free path λ, which isn't calculated. Correlations that make electrons heavier are left out."], "structure": {"cell": {"a": 3.238, "c": 25.047}, "sites": [["Al", "2c", "1/3", "2/3", 0.25], ["Zr", "4e", 0, 0, 0.1572], ["Zr", "4f", "1/3", "2/3", 0.0547], ["N", "2a", 0, 0, 0], ["N", "4f", "1/3", "2/3", 0.6053]], "relaxed_in": "r²SCAN", "starting_structure": "a calculated one from the Open Quantum Materials Database"}, "values": {"plasma_frequency_eV": 2.55, "rms_fermi_velocity_1e5_m_per_s": 3.66, "resistivity_times_mean_free_path_1e-16_ohm_m2": 29.8, "lowest_plasma_frequency_eV": 2.53, "highest_plasma_frequency_eV": 2.59, "resistivity_times_mean_free_path_along_best_axis_1e-16_ohm_m2": 29.5, "resistivity_times_mean_free_path_along_worst_axis_1e-16_ohm_m2": 29.9}, "ground_state": {"method": "r²SCAN", "program": "dft", "energy_above_hull_meV_per_atom": 22, "magnetic_order": "none"}, "notes_on_the_results": {"notes": ["The plasma frequency is 2.53 eV in the ab plane and 2.59 along c, with a root mean square of 2.55.", "The resistivity times λ is 29.9 × 10⁻¹⁶ Ω m² in the ab plane and 29.5 along c, with a harmonic mean of 29.8."]}, "run_times": {"this_property": ["r²SCAN single point with band energies, 22 runs (16 atoms, 288 k-points): from 8 s (bands at 48 k-points) to 44 s (bands at 1,304 k-points) on 16 vCPUs (AMD EPYC), summing to 9.7 min.", "BoltzTraP2, band interpolation and Boltzmann transport, 5 runs (16 atoms): from 4 s (10 bands, 48 irreducible k-points) to 24 s (10 bands, 1,450 irreducible k-points) on 4 vCPUs (AMD EPYC), summing to 46 s.", "BoltzTraP2, band interpolation and Boltzmann transport, 2 runs (16 atoms, 9 bands): 72 s (3,444 irreducible k-points) and 9.4 min (9,128 irreducible k-points) on 32 vCPUs (AMD EPYC).", "Together these used 8.3 vCPU-hours."]}}